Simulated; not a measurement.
{"formula": "K3Y2ScO6", "space_group": "C2/m", "property": "Bader charges", "method": {"name": "r²SCAN, with Bader's analysis of the density", "program": "our DFT code", "known_error": "In our tests on over 100 crystals, our DFT code's and VASP's mean charges of an element differed by 0.01 e in the median, and by about 0.3 e at most, in perchlorates, where our DFT code's match a calculation with all the electrons."}, "notes": ["A Bader charge is not an oxidation state: in a salt it's usually smaller, and in an alloy it also counts how the atoms share the space.", "Our own script averages the atoms' charges, and gives any maximum of the density on a bond between two like atoms of a non-metal or metalloid to those atoms.", "The remaining notes are on the crystal's structure and ground state.", "The gap in r²SCAN is typically 20 to 30% too narrow, by our tests."], "values": {"mean_charges_e": {"K": 0.81, "Y": 2.16, "Sc": 2.07, "O": -1.47}, "mean_basin_volumes_Å3": {"K": 18.0, "Y": 12.6, "Sc": 8.8, "O": 15.8}}, "structure": {"cell": {"a": 5.848, "b": 10.13, "c": 6.467, "beta": 107.52}, "sites": [["K", "2a", 0, 0, 0], ["K", "4g", 0, 0.3357, 0], ["Y", "4h", 0, 0.1668, 0.5], ["Sc", "2d", 0, 0.5, 0.5], ["O", "4i", 0.2421, 0, 0.6829], ["O", "8j", 0.2204, 0.3406, 0.6834]], "relaxed_in": "r²SCAN", "starting_structure": "a calculated one from the Alexandria database"}, "ground_state": {"method": "r²SCAN", "program": "our DFT code", "energy_above_hull_meV_per_atom": 13, "magnetic_order": "none"}, "run_times": {"this_property": ["Our DFT code, r²SCAN single point with Bader charges (12 atoms, 245 k-points): 26 s on 4 vCPUs (Intel Xeon)."]}}